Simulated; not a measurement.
{"formula": "AgBO2", "space_group": "C2/m", "property": "elastic stiffness", "method": {"name": "r²SCAN, from the stresses under strains of about 1% with the atoms relaxed, at 0 K", "program": "dft", "known_error": "In our tests of r²SCAN on semiconductors and insulators without moments, the bulk modulus was typically 6% from the measured one (167 crystals), and the shear modulus 4%, mostly too high (57)."}, "notes": ["The constants are the independent ones, in Voigt's notation, with x along a and y in the plane of a and b.", "The remaining notes are on the crystal's structure and ground state.", "r²SCAN puts Cu's and Ag's filled d levels too high, so such a compound's gap is typically 0.8 to 1.5 eV too narrow, and can close."], "caution": "The crystal's structure or ground state is in some doubt; see the notes after the results.", "values": {"bulk_modulus_GPa": null, "shear_modulus_GPa": null, "young_modulus_GPa": null, "poisson_ratio": null, "elastically_stable": false, "elastic_constants_GPa": {"C11": 93.2, "C12": 18.2, "C13": 83.2, "C22": 281, "C23": 21.9, "C33": 155, "C44": 6.1, "C55": 56.0, "C66": 4.4, "C15": 34.9, "C25": 11.1, "C35": 60.6, "C46": 8.1}, "density_g_per_cm3": 5.1}, "structure": {"cell": {"a": 10.089, "b": 4.033, "c": 5.128, "beta": 109.94}, "sites": [["Ag", "4i", 0.1898, 0, 0.6272], ["B", "4g", 0, 0.2514, 0], ["O", "4i", 0.0215, 0, 0.2206], ["O", "4i", 0.3886, 0, 0.968]], "relaxed_in": "r²SCAN", "starting_structure": "a calculated one from the Alexandria database"}, "ground_state": {"method": "r²SCAN", "program": "dft", "energy_above_hull_meV_per_atom": 76, "magnetic_order": "none"}, "notes_on_the_results": {"notes": ["The crystal is mechanically unstable, and has no moduli: a strain in the proportions ε₄ = −0.9, ε₆ = 1 lowers its energy.", "The remaining notes are on the crystal's structure and ground state.", "Another structure of this formula, one from the Materials Project in space group Pbcn, lies 76 meV per atom below the crystal."]}, "run_times": {"this_property": ["r²SCAN relaxation in a fixed cell for the elastic constants, 9 runs (8 atoms, 243 k-points): from 5 s (1 step) to 13 s (5 steps) on 16 vCPUs, summing to 95 s."]}}